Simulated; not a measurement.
{"formula": "HfO2", "space_group": "P2_1/c", "property": "point defect", "of": {"defect": "interstitial Li"}, "method": {"name": "r²SCAN supercell at one k-point, searched from several starting structures in PBEsol, corrected for its size, and set against HSE06's band edges, with the energies of the states that are stable or nearly so from a larger supercell of 144 atoms", "program": "VASP 6.6.1, with our DFT code for the band edges and the permittivity, and pydefect 0.10.1 for the correction", "known_error": "This sort of defect wasn't checked systematically, but donors' levels deeper than 0.1 eV were 0.4 eV from measured ones on average, and anion vacancies' 0.6 eV; formation energies were 0.5 eV off for Schottky and Frenkel pairs, nearly all in halides, and a like calculation of neutral oxygen vacancies was 0.8 eV off; those tests had no larger supercell."}, "notes": ["Charges from +1 to −1 were calculated, in a supercell of 72 atoms whose images lie 9.5 Å apart. There, at one mean-value k-point, away from Γ, VASP relaxed 13 defect structures with PBEsol, and then, with r²SCAN, the best at each charge that the defect held. A relaxation stops, often at its first step in the second functional, once it is predicted to gain under 4 meV more in the first or 8 meV in the second, and that gain is counted. One that runs out of steps may have up to 50 meV left. The size correction (after Kumagai and Oba) uses a static permittivity of 15 to 20 by axis.", "Only its likeliest places were calculated, so a lower one may have been missed. Only the nearest neighbours are listed, so longer bonds may be left out. HSE06 often makes so wide a gap too narrow, by a few tenths of an eV or, in the widest, by over 2 eV, so levels may lie further from one edge or both than is given, and one just inside the true gap may be missed. The edges' error also passes into the formation energies of charged states, and of those with a shallow or localised carrier.", "The remaining notes are on the crystal's structure and ground state.", "The gap in r²SCAN is typically 20 to 30% too narrow, by our tests."], "caution": "Some of these results are doubtful; see the notes after them.", "structure": {"cell": {"a": 5.115, "b": 5.181, "c": 5.296, "beta": 99.48}, "sites": [["Hf", "4e", 0.2238, 0.0419, 0.2918], ["O", "4e", 0.0519, 0.7424, 0.5216], ["O", "4e", 0.4302, 0.1667, 0.6556]], "relaxed_in": "r²SCAN", "starting_structure": "a measured one from the Crystallography Open Database"}, "values": {"host_band_gap_eV": 5.69, "stable_charges": [1, 0], "further_charges_may_be_stable": true, "transition_levels": [{"charges": "+1/0", "above_valence_band_eV": null, "below_conduction_band_eV": null}], "formation_energy_with_fermi_level_at_valence_band_top_eV": {"+1": -3.25, "0": null}, "formation_energy_with_fermi_level_in_mid_gap_eV": -0.41, "growth_for_these_energies": {"favours_the_defect": "most", "chemical_potentials_from_elements_at_0_K_eV": {"Li": -0.48}, "in_equilibrium_with": ["solid Hf₆O (structure by analogy)", "solid Li₂HfO₃ from the Materials Project"]}, "unpaired_electrons": {"+1": 0, "0": 1}}, "ground_state": {"method": "r²SCAN", "program": "our DFT code", "energy_above_hull_meV_per_atom": 0, "magnetic_order": "none"}, "notes_on_the_results": {"notes": ["Aligned by the mean electrostatic potential, HSE06's valence-band top lies 0.69 eV below r²SCAN's, and its conduction-band bottom 0.45 eV above r²SCAN's, whose gap is 4.55 eV with the supercell's settings. These values leave out spin–orbit coupling, which hardly changes the ground state's gap. Unless it is said below, a deep level stays put while those edges move, so its depth changes by that edge's shift.", "With r²SCAN, VASP also relaxed the states that are stable or nearly so in a larger supercell, of 144 atoms whose images lie 12.4 Å apart, and corrected them likewise. That changed their energies by −0.03 eV at +1 and 0.00 eV at 0 with the electron trapped. The results include those changes, while the structures, the relaxation that follows a capture and any other state's energy are the first cell's. Counting from the valence-band top, the first cell alone gave (+1/0) at 5.16 eV. Not all of that is settled.", "It isn't known whether the defect can turn negative.", "At a charge of +1, it has 5 O at 1.83 to 2.18 Å. At a charge of 0 the defect has the localised electron. 40% of its orbital is on one Hf, with 22% in all on two more Hf nearby. The first Hf's 7 bonds to O, of 2.08 to 2.28 Å, change by between −0.01 and +0.07 Å.", "From its element at 0 K, whatever else that would form, it costs 0.48 eV less.", "The following capture's numbers are only for information, and aren't settled, since the energy of one of its two charges isn't. At a charge of 0 the defect can capture a hole from the valence-band top, which frees 5.18 eV. The atoms then move, by 1.8 amu^½ Å in mass-weighted distance, and give 0.75 eV to phonons, so the emission peaks at 4.43 eV. Of that relaxation, 0.32 eV is the correction for the cell's size, mostly for the ions' polarisation beyond it. The motion and its forces are only those within the cell. By the forces that set off that motion, the phonons' mean energy is 67 meV, and so the Huang–Rhys factor is 11. That makes the band 0.53 eV wide at half its height in the cold, and 0.57 eV at 300 K. The two states' parabolas cross 6.5 eV up, which is the classical barrier to capture without light. Any error in HSE06's gap passes into these energies.", "At a charge of 0 the electron is loosely trapped. In our tests such ones came out up to 1.1 eV deeper than in HSE06, so that charge's energy and levels aren't settled.", "These numbers aren't settled, and are only for information. With the Fermi level at the valence-band top, the formation energy came out at 1.93 eV at a charge of 0. A localised carrier's energy is from an orbital of the distorted cell without it, and moves with its band edge from r²SCAN to HSE06. Counted from the valence-band top, the runs put the level (+1/0) at 5.18 eV.", "O₂ is taken as no richer than at 1000 K and 1 bar, and all else is at 0 K. With the Fermi level less than 3.25 eV above the valence-band top its energy is below zero, so it would form until it had pushed the Fermi level back."]}, "run_times": {"this_property": ["Our DFT code, r²SCAN single point (12 atoms, 72 k-points): 15 s on 4 vCPUs (Intel Xeon).", "Our DFT code, HSE06 single point with band energies (12 atoms, 40 k-points, bands at 5 k-points): 63 s on 16 vCPUs (Intel Xeon).", "Our DFT code, r²SCAN single point with band energies (12 atoms, 126 k-points, bands at 4 k-points): 15 s on 4 vCPUs (Intel Xeon).", "Our DFT code, r²SCAN DFPT Γ-point phonons, permittivity and Born charges with their ground state (12 atoms, 72 k-points, further k-points of its own for the field's response): 29 s on 16 vCPUs (Intel Xeon).", "pydefect, finite-size charge corrections, 24 runs: 2 to 5 s each on 4 vCPUs, summing to 55 s.", "Its runs, timed or not, include those on the perfect crystal, and any on an element, but not those behind its hull of competing phases."]}}